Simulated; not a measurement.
{"formula": "In2TiO5", "space_group": "Pnma", "property": "point defect", "of": {"defect": "interstitial In"}, "method": {"name": "HSE06 supercell at one k-point, with the atoms held where r²SCAN left them after a search in PBEsol, and corrected for its size", "program": "VASP 6.6.1, with our DFT code for the band gap and the permittivities, and pydefect 0.10.1 for the correction", "known_error": "This sort of defect wasn't checked systematically, but donors' levels deeper than 0.1 eV were 0.3 eV from measured ones on average, and anion vacancies' 0.5 eV."}, "notes": ["Charges from +3 to +1 were calculated, in a supercell of 128 atoms whose images lie 10.1 Å apart. There, at one mean-value k-point, away from Γ, VASP relaxed eight defect structures with PBEsol, and then, with r²SCAN, the best at each charge that the defect held. A relaxation stops, often at its first step in the second functional, once it is predicted to gain under 4 meV more in the first or 8 meV in the second, and that gain is counted. One that runs out of steps may have up to 50 meV left. The size correction (after Kumagai and Oba) uses a static permittivity of 18 to 28 by axis.", "Only its likeliest places were calculated, so a lower one may have been missed. Only the nearest neighbours are listed, so longer bonds may be left out.", "In such a compound of Ti, HSE06's gap may be too wide as well as too narrow, and the levels' depths err with it.", "The remaining notes are on the crystal's structure and ground state.", "The gap in r²SCAN is typically 20 to 30% too narrow, by our tests."], "caution": "Some of these results are doubtful; see the notes after them.", "structure": {"cell": {"a": 7.277, "b": 3.5, "c": 14.955}, "sites": [["In", "4c", 0.0999, 0.25, 0.0835], ["In", "4c", 0.1725, 0.25, 0.7395], ["Ti", "4c", 0.1088, 0.25, 0.4222], ["O", "4c", 0.2411, 0.25, 0.3195], ["O", "4c", 0.3464, 0.25, 0.4957], ["O", "4c", 0.3714, 0.25, 0.1487], ["O", "4c", 0.4264, 0.25, 0.9545], ["O", "4c", 0.4391, 0.25, 0.6756]], "relaxed_in": "r²SCAN", "starting_structure": "a calculated one from the Materials Project"}, "values": {"host_band_gap_eV": 3.69, "stable_charges": null, "transition_levels": [{"charges": "+3/+1", "above_valence_band_eV": 3.5, "below_conduction_band_eV": 0.19}, {"charges": "+1/0", "above_valence_band_eV": null, "below_conduction_band_eV": null}]}, "ground_state": {"method": "r²SCAN", "program": "our DFT code", "energy_above_hull_meV_per_atom": 0, "magnetic_order": "none"}, "notes_on_the_results": {"notes": ["VASP then ran HSE06 on four of the defect's structures and on the perfect cell, with the atoms held. Those are the states that were stable in r²SCAN or might become so, and the hybrid hasn't tested any other charge. The valence-band top is the perfect cell's highest level, moved by r²SCAN's step from its k-point to the true top, and the gap of 3.7 eV is HSE06's by our DFT code.", "The study in r²SCAN has these doubts. No charge more negative than +1 was calculated. The defect may rearrange again to take more carriers, so which of those are stable isn't known. The hybrid ran only on its structures, so a level beside a charge of 0 isn't settled here either.", "As the Fermi level rises through the gap, the defect's charge seems to go from +3 to +1, then 0. (+3/+1) lies 3.50 eV above the valence-band top and 0.19 eV below the conduction-band bottom. It takes more than one electron at once (negative U), and there the charge +2 lies 0.12 eV higher by a hydrogen-like estimate. (+1/0) is shallow: no supercell had that charge, and a hydrogen-like model with a calculated band mass of 0.32 free-electron masses binds it by under 0.01 eV. No negative state was found to be stable in the gap.", "Counting from the valence-band top, the study from r²SCAN's energies, in the same gap, has (+3/+1) at 3.50 eV; (+1/0) shallow, under 0.01 eV from the conduction-band bottom by a hydrogen-like model. Not all of that study's levels are settled.", "At a charge of +3, it has 7 O at 2.06 to 2.40 Å. At a charge of +1, it has 5 O at 2.16 to 2.45 Å and 1 In at 2.54 Å, and one In atom has moved 0.8 Å away from it.", "No run was made at a charge of 0, so a deeper state there isn't ruled out. No run was made at a negative charge, since the search stops where PBEsol shows no level of the defect's own for more electrons, so such a state isn't ruled out."]}, "run_times": {"this_property": ["Our DFT code, r²SCAN single point (32 atoms, 30 k-points): 18 s on 4 vCPUs (AMD EPYC).", "Our DFT code, HSE06 single point with band energies (32 atoms, 30 k-points, bands at 3 k-points): 3.9 min on 16 vCPUs (AMD EPYC).", "Our DFT code, r²SCAN single point with band energies (32 atoms, 64 k-points, bands at 4 k-points): 13 s on 16 vCPUs (AMD EPYC).", "Our DFT code, r²SCAN DFPT Γ-point phonons, permittivity and Born charges with their ground state (32 atoms, 42 k-points, further k-points of its own for the field's response): 1.8 min on 16 vCPUs (AMD EPYC).", "pydefect, finite-size charge corrections, 21 runs: 2 to 5 s each on 4 vCPUs (Intel Xeon), summing to 52 s.", "Its runs, timed or not, include those on the perfect crystal, and the semilocal search for the defect's structures."]}}